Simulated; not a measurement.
{"formula": "AgMg2F5", "space_group": "Cmcm", "property": "effective masses", "method": {"name": "r²SCAN without spin–orbit coupling or phonons, as the bare bands' conductivity masses, averaged over each edge's carriers at 300 K", "program": "The DFT code and BoltzTraP2 26.3.1", "known_error": "We have no test on bands as narrow as its holes', whose masses depend strongly on the functional, and whose real carriers often hop as small polarons, while in our tests the electrons' masses of 12 semiconductors were 8% off HSE06's."}, "notes": ["A carrier's mass is the harmonic mean over directions.", "The distance to the next band is the least at one k-point, among the states within 0.1 eV of the edge.", "Values are capped at 50 mₑ. A heavier mass is only rough, and the interpolation's noise can make it far too light.", "Coordinates of k are in the reciprocal axes of the conventional cell.", "The remaining notes are on the crystal's structure and ground state.", "r²SCAN puts Cu's and Ag's filled d levels too high, so such a compound's gap is typically 1 to 2 eV too narrow, and can close."], "structure": {"cell": {"a": 3.897, "b": 10.141, "c": 10.009}, "sites": [["Ag", "4c", 0, 0.0675, 0.25], ["Mg", "8f", 0, 0.357, 0.0604], ["F", "4c", 0, 0.308, 0.25], ["F", "8f", 0, 0.1759, 0.5348], ["F", "8f", 0, 0.4547, 0.6134]], "relaxed_in": "r²SCAN", "starting_structure": "a calculated one from the Alexandria database"}, "values": {"electron_mass_mₑ": 0.58, "electron_masses_by_direction_mₑ": {"along a": 0.53, "along c": 0.6, "along b": 0.64}, "electron_density_of_states_mass_mₑ": 0.58, "effective_density_of_conduction_states_at_300_K_per_cm3": 1.1e+19, "conduction_bottom_at": "Γ", "distance_to_the_next_conduction_band_eV": 1.11, "hole_mass_mₑ": 4.3, "hole_masses_by_direction_mₑ": {"along a": 1.8, "along c": 8.0, "along b": "over 50"}, "hole_density_of_states_mass_mₑ": 9.4, "effective_density_of_valence_states_at_300_K_per_cm3": 7.3e+20, "valence_top_at": "zone-boundary point k = (0, 1, 0)", "distance_to_the_next_valence_band_eV": 0.0}, "ground_state": {"method": "r²SCAN", "program": "dft", "energy_above_hull_meV_per_atom": 51, "magnetic_order": "none"}, "notes_on_the_results": {"notes": ["The valence band comes within 0.02 eV of its top at Γ too.", "Holes, whose edge lies at the zone-boundary point k = (0, 1, 0): 1.75 mₑ along a, 8.04 along c and over 2700 along b, with a harmonic mean of 4.30. Their band comes within 0.02 eV of that edge at Γ, where the gap counts as direct. Their density-of-states mass, with all bands and valleys, is 9.43 mₑ. At the edge's own wavevector, the next band lies 0.11 eV lower. Among the states within 0.1 eV of the edge, that vertical distance falls to zero."]}, "run_times": {"this_property": ["r²SCAN single point with band energies, 5 runs (16 atoms, 48 k-points): from 7 s (bands at 66 k-points) to 14 s (bands at 154 k-points) on 16 vCPUs (AMD EPYC), summing to 60 s.", "r²SCAN single point with band energies (16 atoms, 48 k-points, bands at 1 k-point): 12 s on 4 vCPUs (AMD EPYC).", "BoltzTraP2, band interpolation and Boltzmann transport (16 atoms, 4 bands, 333 irreducible k-points): 7 s on 4 vCPUs (Intel Xeon).", "Together these used 17 vCPU-minutes."]}}